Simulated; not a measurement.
{"material": "amorphous In₄₇Zn₃₀Ga₂₃ oxide", "nominal_atomic_percent": {"Ga": 9.79, "In": 20.0, "O": 57.45, "Zn": 12.77}, "how_its_cells_were_made": "The learned potential PET-MAD-S 1.6 cooled 6 melts of about 101 atoms (starting temperature 3400 to 3700 K) at 74 to 81 K/ps, with its pressure corrected to DFT's, to 45% of their starting temperature, and then to 300 K in a few ps. VASP, in r²SCAN+rVV10 without spin, then relaxed each glass's atoms and volume at 0 K. Springs kept the hot anions from pairing. So fast a quench leaves more disorder than a real glass has, and the composition may really crystallise or unmix.", "cell": "Number 6 of 6. One cell's values scatter about the glass's.", "atoms_in_the_cell": {"Ga": 10, "In": 20, "O": 58, "Zn": 13}, "structure": {"method": "A learned potential's quench, last relaxed in r²SCAN+rVV10 by our DFT code.", "cubic_cell_side_angstrom": 10.878, "positions_angstrom": {"Ga": [[9.53, 6.99, 5.96], [6.64, 7.44, 9.44], [2.5, 4.12, 4.97], [10.28, 0.77, 9.17], [8.0, 5.81, 3.27], [5.21, 6.41, 3.92], [4.81, 6.6, 6.91], [3.03, 1.43, 6.24], [1.6, 1.29, 0.78], [8.45, 2.8, 4.37]], "In": [[1.93, 4.24, 1.65], [8.2, 9.67, 7.41], [0.86, 9.89, 6.59], [3.19, 4.08, 9.06], [0.03, 3.73, 6.86], [10.17, 10.29, 0.95], [5.51, 3.45, 6.5], [7.1, 8.36, 1.76], [4.6, 1.92, 0.98], [10.64, 3.98, 9.98], [4.05, 9.35, 1.75], [0.51, 1.59, 4.31], [5.96, 0.68, 4.35], [1.59, 6.64, 7.22], [6.85, 3.71, 9.89], [3.43, 8.78, 8.94], [3.71, 9.45, 5.1], [6.91, 10.83, 10.2], [4.44, 6.04, 0.56], [1.3, 7.18, 0.01]], "O": [[0.42, 8.6, 1.31], [0.81, 0.28, 10.28], [3.39, 5.53, 7.38], [1.0, 6.04, 2.39], [2.28, 0.29, 4.84], [5.82, 1.89, 2.7], [5.16, 7.67, 8.37], [3.34, 8.12, 0.14], [1.07, 5.26, 5.6], [3.99, 3.88, 1.75], [2.49, 5.38, 10.83], [7.17, 3.39, 7.87], [8.86, 9.41, 2.34], [4.68, 0.35, 6.06], [8.55, 6.67, 1.7], [4.39, 7.09, 2.37], [1.31, 3.46, 3.53], [2.8, 2.36, 10.46], [3.51, 5.55, 4.31], [0.59, 0.59, 2.24], [5.02, 4.67, 9.92], [7.54, 10.32, 5.26], [6.96, 2.36, 5.32], [1.58, 7.82, 8.95], [0.1, 7.93, 6.46], [9.07, 4.22, 3.34], [4.4, 10.58, 9.26], [9.56, 6.68, 4.13], [8.99, 0.48, 10.53], [7.63, 8.98, 9.36], [2.72, 8.65, 6.76], [0.41, 2.92, 0.84], [2.57, 8.75, 3.4], [6.0, 9.93, 0.97], [6.08, 1.85, 10.44], [3.19, 0.42, 1.37], [9.7, 2.4, 5.72], [5.16, 9.78, 3.6], [6.34, 4.95, 3.53], [6.23, 7.09, 0.31], [9.47, 5.3, 6.71], [6.1, 5.42, 6.38], [4.05, 2.98, 5.03], [9.1, 1.56, 3.15], [7.61, 5.87, 9.24], [1.63, 2.67, 5.96], [8.65, 3.81, 0.14], [4.09, 2.45, 7.75], [1.17, 4.46, 8.47], [10.7, 10.42, 4.72], [10.01, 2.5, 8.54], [7.97, 7.81, 6.53], [6.91, 7.4, 3.6], [4.97, 7.66, 5.4], [2.01, 0.48, 7.56], [7.22, 0.55, 8.04], [10.05, 10.54, 7.74], [10.53, 5.97, 10.48]], "Zn": [[2.8, 0.87, 9.22], [10.87, 5.12, 3.89], [7.73, 5.29, 7.4], [8.33, 1.98, 7.21], [2.53, 6.85, 3.24], [8.93, 10.53, 3.93], [8.68, 5.92, 10.87], [9.34, 2.82, 1.66], [5.05, 3.53, 3.37], [10.16, 7.56, 2.44], [6.75, 8.55, 5.09], [1.19, 9.96, 3.32], [5.29, 0.72, 7.87]]}}, "density": {"method": "The volume that VASP's r²SCAN+rVV10 gave after the learned potential's quench.", "known_error": "It was 4% from the measured density (root mean square) in 45 oxide glasses and dense films.", "g_per_cm3": 6.16}, "thermal_conductivity": {"method": "Calculated by the harmonic theory of Allen and Feldman, in r²SCAN+rVV10 without spin, by our plane-wave PAW DFT code. That relaxed the cell's atoms again at its volume, to 0.003 eV/Å, and found its force constants by perturbation theory, at 500 eV and Γ. They were interpolated to 4×4×4 wavevectors, with the long-ranged forces of the Born charges. A mode's diffusivity sums its couplings to the others by the heat flux, and we gave that sum's delta function a Gaussian's standard deviation of 0.97 meV, which is four spacings of the lower half of the modes. The modes have Bose–Einstein statistics, and the structure is frozen at every temperature. Anharmonicity, the long free paths of sound waves, any electrons' heat and a film's interfaces are left out.", "known_error": "It usually reads low, and it failed its check on films. For about 55 bulk oxide glasses at room temperature, it gave a median 0.8 of the measured value, and 0.65 to 1.1 for eight in ten. About a quarter of those were measured as diffusivities, which we multiplied by our own heat capacities. For 19 oxide and nitride films the median was 0.8 too, but that range was 0.5 to 1.6, and it predicted the changes between one laboratory's films no better than assuming none. In–Zn and In–Ga–Zn oxides read 0.45 to 0.75, and no oxide of Hf or Zr could be checked. Other temperatures are nearly unchecked, and the cold values can be much lower still, as Si₃N₄'s was at 100 K.", "at_300_k_w_per_m_k": 0.785, "along_x_y_and_z_at_300_k_w_per_m_k": [0.816, 0.77, 0.769], "by_temperature_w_per_m_k": {"100 K": 0.46, "150 K": 0.594, "200 K": 0.684, "250 K": 0.744, "300 K": 0.785, "400 K": 0.835, "500 K": 0.861, "600 K": 0.877}}, "dielectric_response": {"method": "Perturbation theory in r²SCAN+rVV10 by our DFT code, on a shifted 2×2×2 mesh, with the ions' part from the harmonic modes at Γ. One soft mode can dominate that part in a cell.", "known_error": "These weren't themselves checked against measurements. In 356 oxide cells both constants were a median 2% above those of a method in VASP, whose static constant erred by about 25% against measured oxides. That one was 1.6 to 1.8 times too high for five of nine films with much La or Zr, and only 0.4 to 0.6 of the four highest measured constants, those of Nb₂O₅, SrTa₂O₆, LaLuO₃ and a bismuth borate.", "electronic_dielectric_constant": 4.21, "static_dielectric_constant": 14.8, "mean_born_charges_e": {"Ga": 2.92, "In": 3.23, "O": -2.09, "Zn": 2.12}}, "run_times": ["r²SCAN+rVV10 relaxation, perturbation theory with a field and Allen–Feldman sums in our DFT code (101 atoms): 655 s on 16 vCPUs (AMD EPYC)."]}